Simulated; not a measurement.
{"series": "Ions by the loss of X from Hf(AsH3)X4, in the gas", "what_changes": "the ligand X", "about": "These values are gathered from the members' own records, and the series may have further members that aren't given here. A pair of members is compared in the methods that have both. The methods disagree on it if two put it in opposite orders, each by more than any stated margin, and it's otherwise too close to tell if one is within that margin. Signs are counted likewise. A percentage is null where the mean size is within the margin. Agreement between methods doesn't show that they're right.", "quantities": [{"quantity": "the threshold at 0 K of dissociative attachment, with the electron on what is lost, in eV"}, {"quantity": "the threshold at 0 K of dissociative ionisation, in eV", "methods_and_checks": ["A threshold is the least energy that an electron has to bring for the parts at rest, with no barrier or resonance calculated, and a negative one means that the step gives out energy. Single points in PySCF, in a triple-zeta basis with diffuse functions (quadruple zeta for CCSD(T)), on ωB97X-D3(BJ) structures, with a shared spin–orbit shift and, unless the value is vertical, zero-point energy. A member may never have been made. Each ion has the lowest form that any start reached. Other isomers weren't searched for, and may lie lower. The check that follows covers only the members that are marked as within it. On 16 measured thresholds of dissociative ionisation (of halomethanes, three hydrides and three carbonyls), ωB97M-V is off by a mean of 0.25 eV (2.1%), which passes the limit of 3% that was set beforehand, as do its trends."], "members": [{"member": "e⁻ + HfF4(AsH3) → HfF3(AsH3)⁺ + F + 2 e⁻ (X = F)", "ωB97M-V": 13.09, "PBE0-D3(BJ)": 12.9, "r²SCAN-D4": 13.09, "B2GP-PLYP-D3(BJ)": 13.05, "CCSD(T)": 13.1}, {"member": "e⁻ + HfCl4(AsH3) → HfCl3(AsH3)⁺ + Cl + 2 e⁻ (X = Cl)", "ωB97M-V": 11.25, "PBE0-D3(BJ)": 11.18, "r²SCAN-D4": 11.25, "B2GP-PLYP-D3(BJ)": 11.22, "CCSD(T)": 11.21}, {"member": "e⁻ + Hf(OMe)4(AsH3) → Hf(OMe)3(AsH3)⁺ + OCH3 + 2 e⁻ (X = OMe, methoxo)", "ωB97M-V": 9.58, "PBE0-D3(BJ)": 9.38, "r²SCAN-D4": 9.41, "B2GP-PLYP-D3(BJ)": 9.56}], "agreement": {"margin": 0.05, "all methods": {"on_each_member's_sign": {"agree": 3, "disagree": 0}, "on_each_pair's_order": {"agree": 3, "disagree": 0}}, "PBE0-D3(BJ) against ωB97M-V": {"on_each_member's_sign": {"agree": 3, "disagree": 0}, "on_each_pair's_order": {"agree": 3, "disagree": 0}, "mean_difference": -0.153, "mean_absolute_difference_as_percent_of_the_mean_size": 1.4, "mean_absolute_difference_in_changes_between_members_as_percent_of_their_mean_size": 3.7}, "r²SCAN-D4 against ωB97M-V": {"on_each_member's_sign": {"agree": 3, "disagree": 0}, "on_each_pair's_order": {"agree": 3, "disagree": 0}, "mean_difference": -0.0567, "mean_absolute_difference_as_percent_of_the_mean_size": 0.5, "mean_absolute_difference_in_changes_between_members_as_percent_of_their_mean_size": 4.8}, "B2GP-PLYP-D3(BJ) against ωB97M-V": {"on_each_member's_sign": {"agree": 3, "disagree": 0}, "on_each_pair's_order": {"agree": 3, "disagree": 0}, "mean_difference": -0.03, "mean_absolute_difference_as_percent_of_the_mean_size": 0.3, "mean_absolute_difference_in_changes_between_members_as_percent_of_their_mean_size": 0.6}, "CCSD(T) against ωB97M-V": {"on_each_member's_sign": {"agree": 2, "disagree": 0}, "on_each_pair's_order": {"agree": 1, "disagree": 0}, "mean_difference": -0.015, "mean_absolute_difference_as_percent_of_the_mean_size": 0.2, "mean_absolute_difference_in_changes_between_members_as_percent_of_their_mean_size": 2.7}}}, {"quantity": "the threshold at 0 K of dissociative attachment, with the electron on what remains, in eV"}]}